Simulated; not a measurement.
{"fragment": "NH3", "formula": "H3N", "covered_by": "dmpd*, 2 in the cell, or 1.2 a nm²", "abbreviations": {"dmpd": "2,4-dimethylpentadienyl, C7H11"}, "face": "Ru(10-15)", "about": "Part of a network of reactions for the thermal atomic layer deposition of Ru on itself. The slab was cut from the crystal at rev-vdW-DF2's lattice (a = 2.711, c = 4.276 Å), and is 7.2 Å thick, with its lowest 50% of atoms held. It has narrow (0001) terraces, between steps of both close-packed sorts. In rev-vdW-DF2's tests of this slab with Cl, CO and an adatom, a finer k-mesh than the energies' moved an energy of adsorption by up to 0.01 eV (0.6%), a wider cell (where the site was the same) by 0.01 eV (0.6%), and more held layers by 0.13 eV (7.0%), where the percentages are of those energies' mean size.", "method": "Plane-wave PAW DFT in our DFT code. rev-vdW-DF2 made the structures and vibrations, from starts that learned potentials proposed, and r²SCAN+rVV10, optB88-vdW and RPBE are single points on those structures. optB88-vdW is close kin to rev-vdW-DF2, so their agreement shows little. RPBE has no dispersion, so it binds large fragments too weakly, to the slab and to each other. A star marks what is adsorbed. Energies are electronic, with no zero-point energy unless they say so. PET-MAD ran with D3 dispersion. The slab is Ru100, with its lowest 50 atoms held, in a cell of 1.69 nm² by 25 Å, with a dipole correction. Its k-mesh is 2×2 shifted for structures and 2×2 shifted for energies, which are extrapolated from a Gaussian smearing of 0.2 eV. Each energy had a search for lower electronic states. rev-vdW-DF2's also tested for a magnet, and the other methods have spin only where it found one. In a bond or a structure the slab's atoms are marked (s) and the layer's (l), and z is from the slab's highest atom under the layer alone. Atoms count as bonded within 1.22 times the sum of their covalent radii plus 0.1 Å, and hollows of different stacking aren't told apart. Wavenumbers are with the slab held still, so by the reduced mass the stretch of a bond to one of its atoms is too low, by up to about half where that atom is much the lighter. The layer is held still too, so the stretch of a heavy atom's bond to one of its light atoms can be several times too low. The layer's copies are spectators, and whatever the equation names is added to them. Every structure has that same count, which stay whole on the slab but are arranged anew, and its energy is taken against the layer alone, as its own search arranged it, which needn't be the lowest way. What is added can squeeze the spectators into the rest of a small cell, which can cost more than on a wide face at this coverage. Only a metal atom that is added, bare or in a complex, may bond to spectators, and not if one of its ligands is their like. Any other bond to one counts as another species, and so as another step. Whether such a layer would form, or last at a process's temperature, isn't tested here.", "the_layer_alone_in_rev-vdW-DF2": {"copies_by_their_bonds": {"C to 1 Ru (×3); C to 2 Ru (×2)": 1, "C to 1 Ru (×2); C to 2 Ru (×3)": 1}}, "known_errors": ["Against 9 binding energies of H, O and small molecules on Ru, Rh and Ir, derived from measurements, the mean absolute error was 0.33 eV (29% of the mean size) in rev-vdW-DF2, 0.49 (43%) in r²SCAN+rVV10, 0.33 (29%) in optB88-vdW and 0.29 (25%) in RPBE. In rev-vdW-DF2, all of them were too strong. RPBE's error is mostly that of NH₃ and two alkanes, which it binds too weakly or not at all. In rev-vdW-DF2, 7 differences between them of over 0.2 eV (0.61 on average) were 25% off, and 100% had the right sign. So rev-vdW-DF2 missed our pass mark (0.2 eV and 25%, with differences under 50% off and 85% right in sign). Trends between faces are barely tested. No measured case had a halogen, a precursor or a large ligand, or was on Mo or a compound.", "That check is of clean faces. Among spectators only two values were checked, water's binding among O on Ru and CO's barrier to burning among O on Rh (with 0.44 of a layer, against the measured 0.5), and the mean absolute error was 0.18 eV (20% of the mean size) in rev-vdW-DF2, 0.33 (37%) in r²SCAN+rVV10, 0.18 (21%) in optB88-vdW and 0.27 (30%) in RPBE. These are too few for a pass.", "A lower arrangement may exist. A fragment that is no step's reactant has seldom had such a start.", "Of 161 random states and tops on covered faces, a search twice as long from another seed found one lower by over 0.1 eV for 29 (18%), by 1.12 eV at most, and only a higher one for 25. It found one for 1 of the 2 that had none.", "In 14 random cases with no spin in the narrower cells, VASP's r²SCAN+rVV10 gave the saddles' heights over their two ends within 0.008 eV of this program's on average (1.0% of their mean size), and 0.04 eV at worst."], "search": "The learned potential PET-MAD relaxed 66 starts, and then 32 changes to the lowest. Another learned potential relaxed the lowest again. DFT relaxed 4 of the proposed structures.", "reaction": "NH3(g) → NH3*", "its_energy_eV": {"covered": {"rev-vdW-DF2": -1.21, "r²SCAN+rVV10": -1.34, "optB88-vdW": -1.21, "RPBE": -0.73, "range": "0.61 eV, 54% of their mean size (0.13 eV without RPBE)", "signs": "agree"}, "clean": {"rev-vdW-DF2": -1.35, "r²SCAN+rVV10": -1.48, "optB88-vdW": -1.33, "RPBE": -0.85}}, "rise_from_the_clean_face_eV": {"rev-vdW-DF2": 0.14, "r²SCAN+rVV10": 0.14, "optB88-vdW": 0.13, "RPBE": 0.12, "range": "0.02 eV, 15% of their mean size (0.01 eV without RPBE)", "signs": "agree"}, "in_rev-vdW-DF2": {"bonded": "N to 1 Ru", "bonded_on_the_clean_face": "N to 1 Ru", "bonds_to_the_slab_Å": {"N1–Ru(s)": [2.19]}, "own_bonds_Å": {"N1–H2": 1.02, "N1–H3": 1.03, "N1–H4": 1.03}, "bader_charge_e": 0.11, "bader_charges_e": {"N1": -1.04, "H2": 0.37, "H3": 0.39, "H4": 0.39}, "work_function_eV": {"the_layer_alone": 4.01, "with_it": 3.7}, "wavenumbers_cm-1": "66 92 111 338 562 578 1136 1557 1579 3295 3388 3434", "to_the_nearest_spectators_Å": ["H4–H(l) 3.07", "H3–H(l) 4.29"], "structure_Å": "N1 0.00 0.00 1.64; H2 0.44 0.28 2.53; H3 -0.94 0.41 1.58; H4 -0.12 -1.02 1.63; Ru(s) 1.09 0.58 -0.16; H(l) 2.59 -2.41 2.02; H(l) -4.81 2.11 2.36"}, "notes": ["Some of the clean face's values are from a cell of another width."], "run_times": ["a search for a fragment's layers with the learned potential PET-MAD (190 atoms): 2,740 s on 16 vCPUs (AMD EPYC).", "anneals by molecular dynamics, and relaxations with a learned potential, and not DFT (136 atoms): 121 s on one shared H100.", "relaxations with a learned potential, and not DFT, 2 runs (136 to 140 atoms): 2 s each on one shared H100.", "rev-vdW-DF2 relaxation of a slab in our DFT code, 8 runs (136 to 140 atoms): 371 to 1,625 s each on 16 vCPUs (AMD EPYC, Intel Xeon).", "rev-vdW-DF2 single point on a slab in our DFT code, with a search for lower electronic states, 3 runs (136 to 140 atoms): 202 to 995 s each on 16 vCPUs (AMD EPYC, Intel Xeon).", "a search for a fragment's poses with the learned potential PET-MAD (104 atoms): 125 s on 16 vCPUs (Intel Xeon).", "a search for a fragment's poses among spectators with the learned potential PET-MAD (140 atoms): 825 s on 16 vCPUs (Intel Xeon).", "r²SCAN+rVV10 single point on a slab in our DFT code, with a search for lower electronic states, 2 runs (136 to 140 atoms): 408 to 965 s each on 16 vCPUs (AMD EPYC, Intel Xeon).", "optB88-vdW single point on a slab in our DFT code, with a search for lower electronic states, 2 runs (136 to 140 atoms): 72 to 75 s each on 16 vCPUs (AMD EPYC).", "RPBE single point on a slab in our DFT code, with a search for lower electronic states, 2 runs (136 to 140 atoms): 82 to 198 s each on 16 vCPUs (AMD EPYC, Intel Xeon).", "rev-vdW-DF2 force constants of an adsorbate by finite differences in our DFT code (140 atoms): 1,872 s on 16 vCPUs (Intel Xeon)."]}